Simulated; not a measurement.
{"formula": "ScMg4Zn7", "space_group": "P3m1", "property": "optical response and colour of a metal", "method": {"name": "r²SCAN", "program": "dft", "known_error": "In our tests on 21 metals, its reflectance near 633 nm missed the measured one by 4 percentage points in the median, but by 19 to 28 in copper, TiN and AuAl₂, and in an earlier test by 38 in VN."}, "notes": ["The spectrum is that of independent particles, without local fields or spin–orbit coupling. The free electrons' damping isn't calculated, but taken as 0.1 eV. The transitions between bands are smeared by 0.1 eV, and their lifetimes, which would smooth peaks and dips, are left out.", "A reflectance is a flat surface's at normal incidence, and the colour is that of its mirror reflection in daylight. They and ε are means over polarisations. The film is free-standing and has that mean ε, and the sunlight is AM1.5G. The sphere is far smaller than the wavelength, and a value for a range is a mean over photon energy.", "The lowest plasmon is taken as the first energy at which ε₁ rises through zero with an ε₂ under 2, or under 5 if that zero is sharp. The strongest peak of energy loss can lie far higher. Over 8 eV ε₁ often grazes zero, so the plasmon can be many eV wide, and another zero could have counted. Its energy hasn't been tested against measurement."], "values": {"unscreened_plasma_energy_of_free_electrons_eV": 4.19, "least_unscreened_plasma_energy_over_polarisations_eV": 3.93, "polarisation_of_plasmon_and_onset": "none, as they are those of the mean ε", "lowest_plasmon_eV": 12.3, "interband_onset_eV": null, "reflectance_percent": {"450 nm": 74, "550 nm": 73, "633 nm": 72, "650 nm": 72}, "permittivity_at_633_nm": {"ε1": -18, "ε2": 34}, "interband_ε2": {"0.5 eV": 126, "0.75 eV": 91, "1 eV": 64, "1.25 eV": 48, "1.5 eV": 43, "2 eV": 32, "3 eV": 12, "5 eV": 3.2}, "plasmonic_quality_−ε1/ε2_at_633_nm": 0.53, "colour_CIELAB": {"L*": 88, "a*": 0, "b*": -1, "C*": 1}, "sunlight_absorbed_by_an_opaque_piece_percent": 27, "daylight_through_a_10_nm_film_percent": 13, "width_of_hyperbolic_range_eV": 0.0, "absorption_of_a_small_sphere_in_water_um2_per_um3": {"400 to 700 nm": 9.2, "700 to 1350 nm": 2.8}, "mean_interband_ε2_from_800_to_2500_nm": 70}, "structure": {"cell": {"a": 5.2, "c": 8.656}, "sites": [["Sc", "1a", 0, 0, 0], ["Mg", "1a", 0, 0, 0.3663], ["Mg", "1b", "1/3", "2/3", 0.5075], ["Mg", "1b", "1/3", "2/3", 0.8758], ["Mg", "1c", "2/3", "1/3", 0.4409], ["Zn", "1c", "2/3", "1/3", 0.9389], ["Zn", "3d", 0.4964, 0.5036, 0.1802], ["Zn", "3d", 0.8379, 0.1621, 0.6965]], "relaxed_in": "r²SCAN", "starting_structure": "a calculated one, made by putting other elements into a structure from the Materials Project or the Crystallography Open Database and relaxing it with the learned potential PET-OMat"}, "ground_state": {"method": "r²SCAN", "program": "dft", "energy_above_hull_meV_per_atom": 23, "magnetic_order": "none"}, "notes_on_the_results": {"notes": ["The free electrons' plasma energy is 4.19 eV (4.3 across c and 3.9 along c). With the transitions between bands, the lowest plasmon lies at 12.30 eV, where the mean ε₁ rises through zero and ε₂, with the free electrons' part, is 0.44.", "The mean ε₂ of the transitions between bands is already over 1 at 0.3 eV, the lowest energy that is looked at, so no onset is given. A clear window, in which it stays under 1 just above the plasmon, is looked for only where the plasmon lies under 5 eV.", "The absorption of a small sphere of it in water has no strong, clear peak between 0.5 and 5 eV, but rises to 111 μm² per μm³ by 5 eV. The sphere's plasmon needs ε₁ near −3.5 and a small ε₂.", "From 1.40 eV to 1.54 eV, ε₁ is negative for one polarisation and positive for another. But to count as hyperbolic it has to be larger in size than ε₂ in both, and no such range is 0.05 eV wide. Within that stretch it comes nearest at 1.48 eV, where ε is −18 + 44i across c and 2.3 + 44i along c."]}, "run_times": {"this_property": ["r²SCAN single point with independent-particle optics (12 atoms, 375 k-points, 136 bands, k·p interpolation between the k-points): 1.8 min on 4 vCPUs (AMD EPYC)."]}}